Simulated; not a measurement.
{"material": "amorphous Sb₂₄Se₂₈Te₂₈S₂₀", "family": "infrared chalcogenide glasses", "design": {"base": "Se", "second": "Te", "second_percent": 28, "third": "S", "third_percent": 20, "fourth": "Sb", "fourth_percent": 24}, "nominal_atomic_percent": {"S": 20.0, "Sb": 24.0, "Se": 28.0, "Te": 28.0}, "method": "A learned potential (a NEP) made 4 melts of about 100 atoms at 1400 K. The DFT code then cooled them on r²SCAN+rVV10's own forces, from 1200 to 300 K at 14 K/ps under 0.3 GPa, at Γ, with large-core PAW datasets, a cutoff of 300 eV, a smearing of 0.15 eV, steps of 7 fs and a loose convergence of the electrons. It then relaxed the atoms and the volume at 0 K, with its usual datasets. The load was chosen to bring six trial glasses near their measured densities when a learned potential cooled them. So fast a quench leaves more disorder than a real glass has, and the composition may really crystallise or unmix. The DFT code calculated the cells in r²SCAN+rVV10 at Γ, without spin. A cell counts as relaxed if no force is over 0.15 eV/Å. A learned potential proposes how the ions follow a strain or a field, and directions in which it slides are pinned. That can leave one cell's modulus a fifth too high. The moduli are Voigt's averages, an upper bound. Neighbours are counted within 0.4 Å of the sum of their covalent radii but not across four-membered rings, and their means are over the atoms. The mean bond length averages each kind of bond's median. The formation energy is from the elements' crystals, in the same build and at the same cutoff but on their own k-meshes, with no correction. The electrons' responses are plain r²SCAN's. ε∞ and the Born charges are by perturbation theory, on a shifted 2×2×2 mesh. The spectrum is the DFT code's, of independent electrons on a 2×2×2 mesh, with the empty bands raised by HSE06's shift. Tauc's line is fitted where α is 100,000 to 400,000 per cm. The index is at 1550 nm, from that spectrum alone. The index leaves out the defects' absorption, below the Tauc gap or under 0.25 eV in r²SCAN. From that cut up to the foot of the range of Tauc's fit, or to 0.2 eV above the cut if that is higher, ε₂ is capped by a curve of Tauc's form, (1 − cut/E)², which is scaled to meet the spectrum there, so that ε₂ falls to zero with no step. That shape is a choice. The index's standard error holds the cut and the cap still. A nearly gapless cell's index can be a fifth from the others'. In plain r²SCAN the mean gap of the cells is 0.77 eV at Γ, but 0.65 eV on the spectrum's mesh, so a gap at Γ can overstate a cell's band gap.", "check_against_measurements": "None of these values has been checked against measurements.", "density_g_per_cm3": {"mean": 4.888, "standard_error": 0.033, "cells": 4}, "youngs_modulus_gpa": null, "refractive_index": {"mean": 3.295, "standard_error": 0.038, "cells": 4}, "static_dielectric_constant": {"mean": 22.476, "standard_error": 0.362, "cells": 3}, "tauc_gap_ev": {"mean": 1.115, "standard_error": 0.02, "cells": 4}, "mean_coordination": {"mean": 2.34, "standard_error": 0.018, "cells": 4}, "mean_bond_length_angstrom": {"mean": 2.599, "standard_error": 0.006, "cells": 4}, "formation_energy_ev_per_atom": {"mean": -0.064, "standard_error": 0.004, "cells": 4}, "reuss_lower_bound_on_youngs_modulus_gpa": null, "neighbours": {"S": {"S": {"number": 0.05, "median_distance_angstrom": 2.053}, "Sb": {"number": 1.562, "median_distance_angstrom": 2.484}, "Se": {"number": 0.062, "median_distance_angstrom": 2.209}, "Te": {"number": 0.338, "median_distance_angstrom": 2.432}}, "Sb": {"S": {"number": 1.302, "median_distance_angstrom": 2.484}, "Se": {"number": 1.479, "median_distance_angstrom": 2.636}, "Te": {"number": 0.375, "median_distance_angstrom": 2.87}}, "Se": {"S": {"number": 0.045, "median_distance_angstrom": 2.209}, "Sb": {"number": 1.268, "median_distance_angstrom": 2.636}, "Se": {"number": 0.143, "median_distance_angstrom": 2.37}, "Te": {"number": 0.625, "median_distance_angstrom": 2.582}}, "Te": {"S": {"number": 0.241, "median_distance_angstrom": 2.432}, "Sb": {"number": 0.321, "median_distance_angstrom": 2.87}, "Se": {"number": 0.625, "median_distance_angstrom": 2.582}, "Te": {"number": 0.946, "median_distance_angstrom": 2.785}}}, "spectrum": {"note": "Near and below the gap it includes the defect states that so fast a quench leaves. There one cell's transition can dominate, and so coarse a mesh can exaggerate it. Points that those lowest transitions dominate are left out.", "photon_energy_ev": [0.1, 1.1, 1.6, 2.1, 2.6, 3.1, 3.6, 4.1], "epsilon_2": [0.0, 0.508, 3.283, 7.363, 10.729, 12.017, 12.55, 11.502]}, "each_cells_hse06_gap_between_levels_at_gamma_ev": [1.156, 1.428, 0.549, 1.388], "hse06_shift_of_the_spectrum_ev": 0.403, "each_cells_refractive_index": [3.355, 3.197, 3.356, 3.271], "notes_on_the_results": {"why_null": "Values of youngs_modulus_gpa and reuss_lower_bound_on_youngs_modulus_gpa that aren't known to be sound are left out.", "remarks": ["Cell 3 gave no response to a field. Its gap in r²SCAN is under 0.25 eV, at Γ or on a 2×2×2 mesh, which is too narrow for a response to a field.", "HSE06's highest filled and lowest empty levels at Γ may be a defect's.", "HSE06's shift is how much further apart it puts the six levels on each side of the gap, on average, than r²SCAN does.", "Tauc's line is fitted to the cells' mean r²SCAN spectrum of independent electrons, raised by HSE06's shift, where α is 100,000 to 400,000 cm⁻¹.", "The cells that have a spectrum have a mean density of 4.888 g/cm³.", "The index depends on the place and the shape of its cut. With a linear ramp from 0.2 eV below the cut to 0.2 eV above it, in place of the cap, it would be 3.308."]}, "run_times": ["melt and quench on a learned NEP in LAMMPS, and an anneal on PET-MAD-S 1.6, of which only 4 hot melts are used here, 6 runs (100 atoms): 742 to 1,249 s each on 4 vCPUs (AMD EPYC, Intel Xeon).", "r²SCAN+rVV10 dynamics in the DFT code, for one of a quench's four stages, 16 runs (100 atoms): 267 to 467 s each on one H100.", "r²SCAN+rVV10 relaxation, 4 runs (100 atoms): 127 to 464 s each on 8 vCPUs (AMD EPYC, Intel Xeon).", "r²SCAN optical spectrum and HSE06 levels in the DFT code, 4 runs (100 atoms): 135 to 354 s each on 16 vCPUs (AMD EPYC, Intel Xeon).", "r²SCAN+rVV10 elastic constants in the DFT code, with the ions' moves proposed by the learned potential PET-MAD-S 1.6, 4 runs (100 atoms): 178 to 267 s each on 16 vCPUs (AMD EPYC, Intel Xeon).", "r²SCAN response to a field in the DFT code, 3 runs (100 atoms): 24 to 26 s each on one H100.", "r²SCAN+rVV10 force constants in the DFT code, along moves proposed by the learned potential PET-MAD-S 1.6, 3 runs (100 atoms): 162 to 184 s each on 16 vCPUs (AMD EPYC)."]}